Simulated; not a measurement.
{"formula": "La2ZrSe5", "space_group": "Pnma", "property": "large polarons", "method": {"name": "r²SCAN+rVV10, by Fröhlich's model and Feynman's solution of it, from the band masses, the Born charges and the vibrations at Γ, with the response to a field in r²SCAN", "program": "dft", "known_error": "In our tests on six simple semiconductors and halides, the electrons' coupling lay within 20% of the value that follows from measurements in five (listed by Devreese, arXiv:cond-mat/0004497) and was half of it in CuCl (whose measured phonon we took from memory), and holes, edges of d or f bands and compounds of Pb, Bi or Po weren't tested."}, "notes": ["Spin–orbit coupling is left out. Where an edge is made of the levels of Se, other than s levels, it can change that carrier's mass severalfold, and the other values change with the mass.", "Masses are in electron masses, at the polar phonons' energy from each band edge, and α is the Fröhlich coupling. The model leaves out short-range forces, which can trap a carrier whatever its α."], "caution": "Some of these results are doubtful; see the notes after them.", "values": {"electron_frohlich_coupling": 1.21, "electron_polaron_binding_meV": 29, "electron_polaron_mass_m_e": 0.94, "hole_frohlich_coupling": 0.94, "hole_polaron_binding_meV": 22, "hole_polaron_mass_m_e": 0.51, "mean_longitudinal_polar_phonon_meV": 24}, "structure": {"cell": {"a": 11.999, "b": 8.558, "c": 7.734}, "sites": [["La", "8d", 0.1724, 0.0001, 0.0568], ["Zr", "4c", 0.0099, 0.25, 0.5756], ["Se", "4c", 0.0048, 0.25, 0.9445], ["Se", "4c", 0.1913, 0.25, 0.3572], ["Se", "4c", 0.2908, 0.25, 0.8388], ["Se", "8d", 0.0747, 0.5366, 0.6771]], "relaxed_in": "r²SCAN+rVV10", "starting_structure": "a calculated one from the Materials Project"}, "ground_state": {"method": "r²SCAN+rVV10", "program": "dft", "energy_above_hull_meV_per_atom": 0, "magnetic_order": "none"}, "notes_on_the_results": {"notes": ["ε∞ is 9.75 and ε₀ is 21.7, and 1/ε∞ − 1/ε₀, as a mean over directions, is 0.0563. The longitudinal polar modes that screen most lie between 12 and 31 meV.", "Electrons, at Γ: the conductivity mass is 0.76, and α uses ⟨√m⟩² = 0.77. Summed over the polar modes, α is 1.21, and with a mean phonon of 24 meV the length √(ħ/2mω) is 14.5 Å. The polaron is bound by 29.0 meV, and its mass is 0.94.", "Holes, at Γ: the conductivity mass is 0.42, and α uses ⟨√m⟩² = 0.46. Summed over the polar modes, α is 0.94, and with a mean phonon of 24 meV the length √(ħ/2mω) is 18.8 Å. The polaron is bound by 22.4 meV, and its mass is 0.51. By direction and band, the masses run from about 0.26 to 0.95 or more, so one mass stands for them only roughly.", "With so narrow a calculated gap, ε∞ and a light band's mass can be far off, and the polarons' values with them.", "The remaining notes are on the crystal's structure and ground state.", "At its size, the gap in r²SCAN+rVV10 is typically 20 to 40% too narrow, by our tests, and can be under half the real one."]}, "run_times": {"this_property": ["r²SCAN+rVV10 finite-difference Γ-point phonons with their ground state (32 atoms, 36 k-points): 20 min on 16 vCPUs (Intel Xeon).", "r²SCAN DFPT permittivity and Born charges with their ground state (32 atoms, 36 k-points, further k-points of its own for the field's response): 2.2 min on 16 vCPUs (AMD EPYC).", "r²SCAN+rVV10 single point with band energies (32 atoms, 18 k-points, bands at 56 k-points): 68 s on 16 vCPUs (Intel Xeon).", "Together these used 6.2 vCPU-hours."]}}